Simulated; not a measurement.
{"series": "A free film of a compound in the phase polar orthorhombic (Pca2₁) with (100) faces, 6 layers of cations thick, in a 2×1 cell, at its crystal's own lattice, bare", "what_changes": "the compound", "about": "These values are gathered from the members' own records, and the series may have further members that aren't given here. A pair of members is compared in the methods that have both. The methods disagree on it if two put it in opposite orders, each by more than any stated margin, and it's otherwise too close to tell if one is within that margin. Signs are counted likewise. A percentage is null where the mean size is within the margin. Agreement between methods doesn't show that they're right.", "quantities": [{"quantity": "the mean surface energy of its two faces, in J/m²", "methods_and_checks": ["Single points, in VASP unless another code is named, on r²SCAN+rVV10 structures that the learned potential PET-MAD searched, at 0 K with static nuclei. One-shot HSE06 is HSE06's energy and levels on r²SCAN+rVV10's orbitals, without self-consistency. r²SCAN+rVV10's bare surface energies, as means over Wulff shapes, against 17 measured on oxides, nearly all by calorimetry on powders: 28% off on average (our mark is 25%), and 7 are too large in size; the changes between them are 79% off (mark 50%), and 37 of 49 go the right way. This missed our marks. The measurements disagree too: monoclinic ZrO2 has 3.45 J/m² by its heat of solution (Radha et al., 2009), and 1.93 by that of adsorbing water (Drazin and Castro, 2015). r²SCAN+rVV10's shifts of the outer atoms, against 18 from diffraction on TiO2, Al2O3, MgO and ZnO: 64% off on average (our mark is 40%), and 12 are too large in size; 16 of 18 have the right sign. This missed our marks. A search with twice the effort, from another seed, found a lower form, by over 0.02 J/m², in 0 of 40 bare films that keep their phase. The largest gain was 0.00 J/m², or 0% of their mean surface energy. The records give the forms so found, but a film with no such start may have missed as much."], "members": [{"member": "HfO2", "note": "It isn't the lowest form, as in the face's smallest cell a film that we count as having left this phase lies 0.06 J/m² lower in r²SCAN+rVV10.", "r²SCAN+rVV10": 1.986, "r²SCAN": 1.701, "PBEsol": 1.633, "LDA": 1.913, "one-shot HSE06": 1.53, "HSE06": 1.524}, {"member": "ZrO2", "note": "It isn't the lowest form, as in the face's smallest cell a film that we count as having left this phase lies 0.03 J/m² lower in r²SCAN+rVV10.", "r²SCAN+rVV10": 1.766, "r²SCAN": 1.505, "PBEsol": 1.457, "LDA": 1.738, "one-shot HSE06": 1.372, "HSE06": 1.373}, {"member": "Hf0.5Zr0.5O2", "note": "It isn't the lowest form, as in the face's smallest cell a film that we count as having left this phase lies 0.04 J/m² lower in r²SCAN+rVV10.", "r²SCAN+rVV10": 1.866, "r²SCAN": 1.592, "PBEsol": 1.508, "LDA": 1.774, "one-shot HSE06": 1.422, "HSE06": 1.419}], "agreement": {"margin": 0.02, "all methods": {"on_each_member's_sign": {"agree": 3, "disagree": 0}, "on_each_pair's_order": {"agree": 3, "disagree": 0}}, "r²SCAN against r²SCAN+rVV10": {"on_each_member's_sign": {"agree": 3, "disagree": 0}, "on_each_pair's_order": {"agree": 3, "disagree": 0}, "mean_difference": -0.273, "mean_absolute_difference_as_percent_of_the_mean_size": 14.6, "mean_absolute_difference_in_changes_between_members_as_percent_of_their_mean_size": 10.9}, "PBEsol against r²SCAN+rVV10": {"on_each_member's_sign": {"agree": 3, "disagree": 0}, "on_each_pair's_order": {"agree": 3, "disagree": 0}, "mean_difference": -0.34, "mean_absolute_difference_as_percent_of_the_mean_size": 18.2, "mean_absolute_difference_in_changes_between_members_as_percent_of_their_mean_size": 22.3}, "LDA against r²SCAN+rVV10": {"on_each_member's_sign": {"agree": 3, "disagree": 0}, "on_each_pair's_order": {"agree": 3, "disagree": 0}, "mean_difference": -0.0643, "mean_absolute_difference_as_percent_of_the_mean_size": 3.4, "mean_absolute_difference_in_changes_between_members_as_percent_of_their_mean_size": 29.1}, "one-shot HSE06 against r²SCAN+rVV10": {"on_each_member's_sign": {"agree": 3, "disagree": 0}, "on_each_pair's_order": {"agree": 3, "disagree": 0}, "mean_difference": -0.431, "mean_absolute_difference_as_percent_of_the_mean_size": 23.0, "mean_absolute_difference_in_changes_between_members_as_percent_of_their_mean_size": 28.2}, "HSE06 against r²SCAN+rVV10": {"on_each_member's_sign": {"agree": 3, "disagree": 0}, "on_each_pair's_order": {"agree": 3, "disagree": 0}, "mean_difference": -0.434, "mean_absolute_difference_as_percent_of_the_mean_size": 23.2, "mean_absolute_difference_in_changes_between_members_as_percent_of_their_mean_size": 31.4}}}, {"quantity": "the film's energy over the compound's usual crystal, in meV per cation", "methods_and_checks": ["Single points, in VASP unless another code is named, on r²SCAN+rVV10 structures that the learned potential PET-MAD searched, at 0 K with static nuclei. One-shot HSE06 is HSE06's energy and levels on r²SCAN+rVV10's orbitals, without self-consistency. r²SCAN+rVV10's bare surface energies, as means over Wulff shapes, against 17 measured on oxides, nearly all by calorimetry on powders: 28% off on average (our mark is 25%), and 7 are too large in size; the changes between them are 79% off (mark 50%), and 37 of 49 go the right way. This missed our marks. The measurements disagree too: monoclinic ZrO2 has 3.45 J/m² by its heat of solution (Radha et al., 2009), and 1.93 by that of adsorbing water (Drazin and Castro, 2015). r²SCAN+rVV10's shifts of the outer atoms, against 18 from diffraction on TiO2, Al2O3, MgO and ZnO: 64% off on average (our mark is 40%), and 12 are too large in size; 16 of 18 have the right sign. This missed our marks. A search with twice the effort, from another seed, found a lower form, by over 0.02 J/m², in 0 of 40 bare films that keep their phase. The largest gain was 0.00 J/m², or 0% of their mean surface energy. The records give the forms so found, but a film with no such start may have missed as much."], "members": [{"member": "HfO2", "note": "It isn't the lowest form, as in the face's smallest cell a film that we count as having left this phase lies 0.06 J/m² lower in r²SCAN+rVV10.", "r²SCAN+rVV10": 566.8, "r²SCAN": 508.8, "PBEsol": 489.2, "LDA": 551.4, "one-shot HSE06": 474.1, "HSE06": 473.0}, {"member": "ZrO2", "note": "It isn't the lowest form, as in the face's smallest cell a film that we count as having left this phase lies 0.03 J/m² lower in r²SCAN+rVV10.", "r²SCAN+rVV10": 507.5, "r²SCAN": 452.8, "PBEsol": 442.3, "LDA": 505.4, "one-shot HSE06": 429.8, "HSE06": 430.2}, {"member": "Hf0.5Zr0.5O2", "note": "It isn't the lowest form, as in the face's smallest cell a film that we count as having left this phase lies 0.04 J/m² lower in r²SCAN+rVV10.", "r²SCAN+rVV10": 533.7, "r²SCAN": 476.9, "PBEsol": 455.3, "LDA": 514.0, "one-shot HSE06": 443.4, "HSE06": 443.0}], "agreement": {"margin": 3.0, "all methods": {"on_each_member's_sign": {"agree": 3, "disagree": 0}, "on_each_pair's_order": {"agree": 3, "disagree": 0}}, "r²SCAN against r²SCAN+rVV10": {"on_each_member's_sign": {"agree": 3, "disagree": 0}, "on_each_pair's_order": {"agree": 3, "disagree": 0}, "mean_difference": -56.5, "mean_absolute_difference_as_percent_of_the_mean_size": 10.5, "mean_absolute_difference_in_changes_between_members_as_percent_of_their_mean_size": 5.6}, "PBEsol against r²SCAN+rVV10": {"on_each_member's_sign": {"agree": 3, "disagree": 0}, "on_each_pair's_order": {"agree": 3, "disagree": 0}, "mean_difference": -73.7, "mean_absolute_difference_as_percent_of_the_mean_size": 13.8, "mean_absolute_difference_in_changes_between_members_as_percent_of_their_mean_size": 22.3}, "LDA against r²SCAN+rVV10": {"on_each_member's_sign": {"agree": 3, "disagree": 0}, "on_each_pair's_order": {"agree": 3, "disagree": 0}, "mean_difference": -12.4, "mean_absolute_difference_as_percent_of_the_mean_size": 2.3, "mean_absolute_difference_in_changes_between_members_as_percent_of_their_mean_size": 29.7}, "one-shot HSE06 against r²SCAN+rVV10": {"on_each_member's_sign": {"agree": 3, "disagree": 0}, "on_each_pair's_order": {"agree": 3, "disagree": 0}, "mean_difference": -86.9, "mean_absolute_difference_as_percent_of_the_mean_size": 16.2, "mean_absolute_difference_in_changes_between_members_as_percent_of_their_mean_size": 25.3}, "HSE06 against r²SCAN+rVV10": {"on_each_member's_sign": {"agree": 3, "disagree": 0}, "on_each_pair's_order": {"agree": 3, "disagree": 0}, "mean_difference": -87.3, "mean_absolute_difference_as_percent_of_the_mean_size": 16.3, "mean_absolute_difference_in_changes_between_members_as_percent_of_their_mean_size": 27.8}}}, {"quantity": "the film's gap, in eV", "methods_and_checks": ["Single points, in VASP unless another code is named, on r²SCAN+rVV10 structures that the learned potential PET-MAD searched, at 0 K with static nuclei. One-shot HSE06 is HSE06's energy and levels on r²SCAN+rVV10's orbitals, without self-consistency. The crystals' ionisation energies in HSE06, one-shot or self-consistent, against 9 from photoemission on oxides and GaN: 7% off on average (our mark is 10%), and 3 are too large in size; the changes between them are 71% off (mark 50%), and 24 of 27 go the right way. This missed our marks. A search with twice the effort, from another seed, found a lower form, by over 0.02 J/m², in 0 of 40 bare films that keep their phase. The largest gain was 0.00 J/m², or 0% of their mean surface energy. The records give the forms so found, but a film with no such start may have missed as much. One-shot gaps are wider than self-consistent ones by 10% in TiO2, 32% in CeO2, and within 5% of them in our other compounds that had both."], "members": [{"member": "HfO2", "note": "It isn't the lowest form, as in the face's smallest cell a film that we count as having left this phase lies 0.06 J/m² lower in r²SCAN+rVV10.", "r²SCAN+rVV10": 4.29, "one-shot HSE06": 5.54, "HSE06": 5.42}, {"member": "ZrO2", "note": "It isn't the lowest form, as in the face's smallest cell a film that we count as having left this phase lies 0.03 J/m² lower in r²SCAN+rVV10.", "r²SCAN+rVV10": 4.01, "one-shot HSE06": 5.22, "HSE06": 5.1}, {"member": "Hf0.5Zr0.5O2", "note": "It isn't the lowest form, as in the face's smallest cell a film that we count as having left this phase lies 0.04 J/m² lower in r²SCAN+rVV10.", "r²SCAN+rVV10": 4.0, "one-shot HSE06": 5.22, "HSE06": 5.1}], "agreement": {"margin": 0.05, "all methods": {"on_each_member's_sign": {"agree": 3, "disagree": 0}, "on_each_pair's_order": {"agree": 2, "disagree": 0, "too_close_to_tell": 1}}, "one-shot HSE06 against r²SCAN+rVV10": {"on_each_member's_sign": {"agree": 3, "disagree": 0}, "on_each_pair's_order": {"agree": 2, "disagree": 0, "too_close_to_tell": 1}, "mean_difference": 1.23, "mean_absolute_difference_as_percent_of_the_mean_size": 29.9, "mean_absolute_difference_in_changes_between_members_as_percent_of_their_mean_size": 13.8}, "HSE06 against r²SCAN+rVV10": {"on_each_member's_sign": {"agree": 3, "disagree": 0}, "on_each_pair's_order": {"agree": 2, "disagree": 0, "too_close_to_tell": 1}, "mean_difference": 1.11, "mean_absolute_difference_as_percent_of_the_mean_size": 27.0, "mean_absolute_difference_in_changes_between_members_as_percent_of_their_mean_size": 13.8}}}, {"quantity": "the crystal's ionisation energy through the film's faces, as their mean, in eV", "methods_and_checks": ["Single points, in VASP unless another code is named, on r²SCAN+rVV10 structures that the learned potential PET-MAD searched, at 0 K with static nuclei. One-shot HSE06 is HSE06's energy and levels on r²SCAN+rVV10's orbitals, without self-consistency. The crystals' ionisation energies in HSE06, one-shot or self-consistent, against 9 from photoemission on oxides and GaN: 7% off on average (our mark is 10%), and 3 are too large in size; the changes between them are 71% off (mark 50%), and 24 of 27 go the right way. This missed our marks. A search with twice the effort, from another seed, found a lower form, by over 0.02 J/m², in 0 of 40 bare films that keep their phase. The largest gain was 0.00 J/m², or 0% of their mean surface energy. The records give the forms so found, but a film with no such start may have missed as much. One-shot gaps are wider than self-consistent ones by 10% in TiO2, 32% in CeO2, and within 5% of them in our other compounds that had both."], "members": [{"member": "HfO2", "note": "It isn't the lowest form, as in the face's smallest cell a film that we count as having left this phase lies 0.06 J/m² lower in r²SCAN+rVV10.", "r²SCAN+rVV10": 8.04, "one-shot HSE06": 8.79, "HSE06": 8.79}, {"member": "ZrO2", "note": "It isn't the lowest form, as in the face's smallest cell a film that we count as having left this phase lies 0.03 J/m² lower in r²SCAN+rVV10.", "r²SCAN+rVV10": 7.78, "one-shot HSE06": 8.53, "HSE06": 8.52}, {"member": "Hf0.5Zr0.5O2", "note": "It isn't the lowest form, as in the face's smallest cell a film that we count as having left this phase lies 0.04 J/m² lower in r²SCAN+rVV10.", "r²SCAN+rVV10": 8.14, "one-shot HSE06": 8.9, "HSE06": 8.91}], "agreement": {"margin": 0.05, "all methods": {"on_each_member's_sign": {"agree": 3, "disagree": 0}, "on_each_pair's_order": {"agree": 3, "disagree": 0}}, "one-shot HSE06 against r²SCAN+rVV10": {"on_each_member's_sign": {"agree": 3, "disagree": 0}, "on_each_pair's_order": {"agree": 3, "disagree": 0}, "mean_difference": 0.753, "mean_absolute_difference_as_percent_of_the_mean_size": 9.4, "mean_absolute_difference_in_changes_between_members_as_percent_of_their_mean_size": 2.8}, "HSE06 against r²SCAN+rVV10": {"on_each_member's_sign": {"agree": 3, "disagree": 0}, "on_each_pair's_order": {"agree": 3, "disagree": 0}, "mean_difference": 0.753, "mean_absolute_difference_as_percent_of_the_mean_size": 9.4, "mean_absolute_difference_in_changes_between_members_as_percent_of_their_mean_size": 8.3}}}, {"quantity": "the mean surface stress, in N/m", "methods_and_checks": ["Single points, in VASP unless another code is named, on r²SCAN+rVV10 structures that the learned potential PET-MAD searched, at 0 K with static nuclei. One-shot HSE06 is HSE06's energy and levels on r²SCAN+rVV10's orbitals, without self-consistency. It hasn't been checked against measurements. A search with twice the effort, from another seed, found a lower form, by over 0.02 J/m², in 0 of 40 bare films that keep their phase. The largest gain was 0.00 J/m², or 0% of their mean surface energy. The records give the forms so found, but a film with no such start may have missed as much."], "members": [{"member": "HfO2", "note": "It isn't the lowest form, as in the face's smallest cell a film that we count as having left this phase lies 0.06 J/m² lower in r²SCAN+rVV10.", "r²SCAN+rVV10": 1.21}, {"member": "ZrO2", "note": "It isn't the lowest form, as in the face's smallest cell a film that we count as having left this phase lies 0.03 J/m² lower in r²SCAN+rVV10.", "r²SCAN+rVV10": 0.8}, {"member": "Hf0.5Zr0.5O2", "note": "It isn't the lowest form, as in the face's smallest cell a film that we count as having left this phase lies 0.04 J/m² lower in r²SCAN+rVV10.", "r²SCAN+rVV10": -1.04}]}, {"quantity": "the polar shift in the film's middle, as a percentage of the crystal's", "methods_and_checks": ["Single points, in VASP unless another code is named, on r²SCAN+rVV10 structures that the learned potential PET-MAD searched, at 0 K with static nuclei. One-shot HSE06 is HSE06's energy and levels on r²SCAN+rVV10's orbitals, without self-consistency. It hasn't been checked against measurements. A search with twice the effort, from another seed, found a lower form, by over 0.02 J/m², in 0 of 40 bare films that keep their phase. The largest gain was 0.00 J/m², or 0% of their mean surface energy. The records give the forms so found, but a film with no such start may have missed as much."], "members": [{"member": "HfO2", "note": "It isn't the lowest form, as in the face's smallest cell a film that we count as having left this phase lies 0.06 J/m² lower in r²SCAN+rVV10.", "r²SCAN+rVV10": 86.0}, {"member": "ZrO2", "note": "It isn't the lowest form, as in the face's smallest cell a film that we count as having left this phase lies 0.03 J/m² lower in r²SCAN+rVV10.", "r²SCAN+rVV10": 79.0}, {"member": "Hf0.5Zr0.5O2", "note": "It isn't the lowest form, as in the face's smallest cell a film that we count as having left this phase lies 0.04 J/m² lower in r²SCAN+rVV10.", "r²SCAN+rVV10": 85.0}]}]}